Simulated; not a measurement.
{"formula": "Sc6Pd2Zn", "space_group": "Immm", "property": "relaxed structure and formation energy", "method": {"name": "r²SCAN", "program": "dft", "known_error": "On alloys and other crystals with few anions or none in our tests, it missed measured formation enthalpies by 0.05 eV per atom and volumes by 1.5% on average. Its competing phases and elements may have used any of our builds. Put on one zero, their energies agreed within 0.13 meV per atom in nine of ten, but about one magnetic run in fifty ended in another state."}, "notes": ["A learned potential took the relaxation's first steps, and DFT finished it. No distortion of lower symmetry was looked for, except any that an order of spins or orbitals brings, so the crystal may be unstable against one.", "The hull is built from a list of measured and predicted phases of these elements, in the same method. Most of those were relaxed by a learned potential and then loosely by DFT, which in a few left the potential's cell as it was.", "In our tests the cohesive energies of 22 transition metals missed by 0.4 eV per atom on average, and a compound carries its elements' errors in proportion.", "The states at the Fermi level are averaged over about 0.1 eV.", "A label such as Sc1 counts that element's sites, in the structure's order.", "The formation energy is relative to hcp Sc (ferromagnetic in r²SCAN, unlike the real metal; the moments lower that metal by about 40 meV per Sc atom), fcc Pd (ferromagnetic in r²SCAN, unlike the real metal; the moments lower that metal by about 10 meV per Pd atom) and hcp Zn.", "Our list of phases has no other structure of this formula, so none was compared."], "values": {"formation_energy_eV_per_atom": -0.486, "energy_above_hull_meV_per_atom": 54, "cohesive_energy_eV_per_atom": 4.25, "band_gap_eV": 0.0, "states_at_fermi_level_per_eV_per_atom": 1.02, "unenhanced_sommerfeld_coefficient_mJ_per_K2_per_mol_of_atoms": 2.4, "density_g_per_cm3": 4.84, "volume_Å3_per_atom": 20.89, "magnetic_order": "none", "dimensions_of_bonding": 3, "is_polar": false, "nearest_neighbours_Å": {"Sc–Pd": 2.61, "Sc–Zn": 2.86}, "neighbours": {"Sc1": "3 Pd (1 at 2.61 and 2 at 2.86 Å), 1 Zn at 3.03 Å and 9 Sc at 3.20 to 3.51 Å", "Sc2": "2 Pd at 2.63 and 2.95 Å, 2 Zn at 2.86 and 3.00 Å and 9 Sc at 3.20 to 3.46 Å", "Sc3": "3 Pd (2 at 2.86 and 1 at 2.88 Å), 2 Zn at 2.97 and 3.46 Å and 9 Sc at 3.21 to 3.51 Å", "Pd1": "8 Sc (2 at 2.63, 4 at 2.86 and 2 at 2.88 Å), 1 Pd at 2.81 Å and 1 Zn at 3.04 Å", "Pd2": "8 Sc (2 at 2.61, 4 at 2.86 and 2 at 2.95 Å) and 1 Pd at 2.65 Å", "Zn1": "8 Sc (4 at 2.86 and 4 at 2.97 Å) and 2 Pd at 3.04 Å", "Zn2": "12 Sc (4 at 3.00, 4 at 3.03 and 4 at 3.46 Å) [icosahedron]"}, "lowest_mixture_of_other_formulas": [{"formula": "Sc2Pd", "space_group": "Fd-3m", "share_of_atoms": 0.667, "formation_energy_eV_per_atom": -0.662, "structure_is_from": "the Materials Project"}, {"formula": "Sc2Zn", "space_group": "Pnma", "share_of_atoms": 0.333, "formation_energy_eV_per_atom": -0.295, "structure_is_from": "OQMD"}], "energy_above_that_mixture_meV_per_atom": 54}, "structure": {"cell": {"a": 8.9, "b": 8.924, "c": 9.47}, "sites": [["Sc", "8l", 0, 0.2127, 0.1703], ["Sc", "8m", 0.3059, 0, 0.241], ["Sc", "8n", 0.3195, 0.2799, 0], ["Pd", "4e", 0.158, 0, 0], ["Pd", "4i", 0, 0, 0.36], ["Zn", "2b", 0, 0.5, 0.5], ["Zn", "2d", 0.5, 0, 0.5]], "relaxed_in": "r²SCAN", "before_relaxation": {"source": "a calculated one from the Alexandria database", "space_group": "Immm", "cell": {"a": 8.864, "b": 8.987, "c": 9.497}, "sites": [["Sc", "8l", 0, 0.2152, 0.1712], ["Sc", "8m", 0.3057, 0, 0.2428], ["Sc", "8n", 0.3194, 0.2778, 0], ["Pd", "4e", 0.1582, 0, 0], ["Pd", "4i", 0, 0, 0.3594], ["Zn", "2b", 0, 0.5, 0.5], ["Zn", "2d", 0.5, 0, 0.5]]}}, "notes_on_the_results": {"notes": ["No lower state came from starting with parallel or opposed spins."]}, "run_times": {"relaxation_and_ground_state": ["The learned potential PET-MAD, first guess at the structure, which DFT may not use (18 atoms): 9 s on 4 vCPUs (AMD EPYC).", "r²SCAN single point, 2 runs (18 atoms): 29 s (5×5×5 k-mesh, light settings) and 4.0 min (3×3×3 k-mesh, spin-polarised) on 4 vCPUs (Intel Xeon).", "r²SCAN single point, 19 runs (18 atoms): from 21 s to 1.8 min (both of those: 5×5×5 k-mesh, spin-polarised, light settings) on 16 vCPUs, summing to 11 min.", "r²SCAN relaxation (18 atoms, 108 k-points, 6 steps): 31 s on 16 vCPUs (Intel Xeon).", "r²SCAN single point with band energies (18 atoms, 5×5×5 k-mesh, bands at 102 k-points): 28 s on 16 vCPUs (Intel Xeon).", "Together these used 3.4 vCPU-hours."]}}